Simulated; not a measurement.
{"formula": "C10H16BrCuN4S2", "space_group": "C2/c", "property": "orbital make-up of the electronic states", "method": {"name": "r²SCAN+rVV10, with Löwdin's projections of the states", "program": "our DFT code", "known_error": "In our tests on 61 crystals, our DFT code and VASP agreed within 0.05 eV on a centre and 1 point on a share nine times in ten, but another choice of orbitals often changes a share by 10 to 60% of itself, and typically moves a centre by 0.1 eV, or by 0.3 for an early metal's d and 0.7 for a metal's p."}, "notes": ["Our DFT code projects the states on free atoms' orbitals, made orthogonal by Löwdin's method, and our own script averages over energy, so counts and shares are approximate.", "A shell's centre is the mean energy of the middle 80% of its filled states, over all its element's atoms, and its marks are the means around their 10% and 90% points. Its count includes its share of the bonds, so a formally empty shell has one too.", "Energies are from the valence-band top, and states are counted down to −12 eV. A shell may have gaps between its marks, so its centre is a mean and needn't be a level. Weight in a distant band can pull a mark far out, and the centre too.", "The shares of the highest filled and the lowest empty state are means over any states that are degenerate with them. Those within 0.3 eV can differ, since a flatter band nearby can outweigh that state.", "The rest of the states lies in shells that aren't named, such as most elements' outer s, or in no orbital, as between the atoms. Most metals' empty p shells aren't projected on, so their neighbours' counts and shares take in part of that weight.", "These states are calculated without spin–orbit coupling, which would split Br 4p.", "The remaining notes are on the crystal's structure and ground state.", "r²SCAN binds monovalent Cu in halides too weakly against divalent Cu and the metal, by 0.3 to 0.5 eV for each Cu atom in our tests against measurement. So it makes the real CuCl, CuBr and CuI unstable, and halides with less Cu too stable.", "r²SCAN+rVV10 puts Cu's and Ag's filled d levels too high, so such a compound's gap is typically 0.6 to 1.1 eV too narrow, and can close."], "caution": "Some of these results are doubtful; see the notes after them.", "values": {"filled_shells": {"N 2p": {"electrons_per_atom": 3.0, "centre_eV": -6.87, "lower_mark_eV": -11.3, "upper_mark_eV": -2.6}, "H 1s": {"electrons_per_atom": 0.6, "centre_eV": -6.72, "lower_mark_eV": -10.0, "upper_mark_eV": -4.6}, "Cu 3d": {"electrons_per_atom": 9.8, "centre_eV": -0.9, "lower_mark_eV": -2.5, "upper_mark_eV": -0.1}, "C 2p": {"electrons_per_atom": 2.8, "centre_eV": -6.42, "lower_mark_eV": -10.0, "upper_mark_eV": -2.5}, "S 3p": {"electrons_per_atom": 4.5, "centre_eV": -2.81, "lower_mark_eV": -6.2, "upper_mark_eV": -0.2}, "Br 4p": {"electrons_per_atom": 5.7, "centre_eV": -2.06, "lower_mark_eV": -3.3, "upper_mark_eV": -0.5}}, "shares_within_0.3_eV_of_the_valence_band_top_percent": {"Cu 3d": 53, "S 3p": 23, "Br 4p": 10, "C 2p": 6, "N 2p": 4, "H 1s": 1, "the rest": 4}, "shares_within_0.3_eV_of_the_conduction_band_bottom_percent": {"C 2p": 45, "N 2p": 28, "H 1s": 6, "S 3p": 5, "Cu 3d": 1, "the rest": 15}, "shares_of_the_highest_filled_state_percent": {"Cu 3d": 50, "S 3p": 21, "Br 4p": 10, "C 2p": 9, "N 2p": 6, "H 1s": 1, "the rest": 4}, "shares_of_the_lowest_empty_state_percent": {"C 2p": 44, "N 2p": 27, "H 1s": 8, "S 3p": 4, "the rest": 18}}, "structure": {"cell": {"a": 10.157, "b": 9.553, "c": 15.527, "beta": 101.83}, "sites": [["N", "8f", 0.0696, 0.1869, 0.0023], ["N", "8f", 0.2282, 0.1425, 0.1152], ["H", "8f", 0.0248, 0.3611, 0.5662], ["H", "8f", 0.0674, 0.1934, 0.6159], ["H", "8f", 0.1052, 0.4263, 0.7962], ["H", "8f", 0.1182, 0.0299, 0.9147], ["H", "8f", 0.1323, 0.2465, 0.5229], ["H", "8f", 0.1422, 0.2435, 0.788], ["H", "8f", 0.178, 0.4723, 0.4392], ["H", "8f", 0.2414, 0.3736, 0.7481], ["Cu", "4e", 0, 0.2583, 0.25], ["C", "8f", 0.0457, 0.2515, 0.5543], ["C", "8f", 0.1219, 0.2277, 0.086], ["C", "8f", 0.143, 0.0765, 0.9794], ["C", "8f", 0.1844, 0.3488, 0.7985], ["C", "8f", 0.242, 0.0487, 0.0503], ["S", "8f", 0.0677, 0.3629, 0.1416], ["Br", "4e", 0, 1.0079, 0.25]], "relaxed_in": "r²SCAN+rVV10", "starting_structure": "a measured one from the Crystallography Open Database"}, "ground_state": {"method": "r²SCAN+rVV10", "program": "our DFT code", "energy_above_hull_meV_per_atom": 185, "magnetic_order": "none"}, "notes_on_the_results": {"notes": ["What a shell has below the lowest energy that is counted, as in the 2s bands of N, O and F, is left out, so its count can be short. That limit may run through a band here, so the marks and centres of N 2p may depend on it."]}, "run_times": {"this_property": ["Our DFT code, r²SCAN+rVV10 single point with density of states (68 atoms, 48 k-points, 256-point k-mesh for the density of states): 2.0 min on 16 vCPUs (AMD EPYC)."]}}